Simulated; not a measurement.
{"formula": "RbSrUCl6", "space_group": "P-31c", "property": "magnetic ground state among collinear orders", "method": {"name": "r²SCAN+U (U = 1 eV on uranium)", "program": "dft", "known_error": "On oxides and halides of Ce and uranium we have tested it on only two measured magnets, which are too few to give its error."}, "notes": ["The moments are spins alone, and a site's is that within a sphere whose radius is about 0.4 of its atom's shortest bond.", "The values with spin–orbit coupling rest on a further run, with no atom moved and the spins started along c. All the others leave it out. A small change in an actinide's spin doesn't show that the coupling matters little.", "The moments on uranium are the spins alone, without the orbital moment, which opposes the spin and is usually as large or larger. The real moments on uranium, and their order, may be quite different, or they may vanish.", "This is the lowest state found from seven collinear starts.", "In our tests on UO₂, CeO₂ and CeF₃, the gap in r²SCAN+U was about 1 to 3 eV too narrow (against the measured gaps in Chen and Kaltsoyannis, J. Phys. Chem. C 126, 11426, 2022; Lukens et al., Chemical Science, 2023; and Itoh et al., Journal of Luminescence, 2009).", "With spin–orbit coupling a gap in r²SCAN+U is usually too narrow, so it needn't be nearer the real one than the gap without."], "caution": "Some of these results are doubtful; see the notes after them.", "structure": {"cell": {"a": 7.511, "c": 13.534}, "sites": [["Rb", "2b", 0, 0, 0], ["Sr", "2c", "1/3", "2/3", 0.25], ["U", "2d", "2/3", "1/3", 0.25], ["Cl", "12i", 0.0119, 0.3748, 0.6358]], "relaxed_in": "r²SCAN+U (U = 1 eV on uranium)", "starting_structure": "a calculated one from the Alexandria database"}, "values": {"magnetic_order": "ferromagnetic", "kind_of_order_is_decided_in_this_method": false, "net_moment_μB_per_formula_unit": 3.0, "magnetisation_T": 0.11, "site_moments_μB": {"U": 2.72}, "with_spin_orbit": {"sizes_of_spin_moments_μB": {"U": 2.62}, "net_spin_moment_μB_per_formula_unit": 2.9}, "without_it_on_the_same_k_points": {"sizes_of_spin_moments_μB": {"U": 2.72}, "net_spin_moment_μB_per_formula_unit": 3.0}}, "ground_state": {"method": "r²SCAN+U", "program": "dft", "energy_above_hull_meV_per_atom": 51}, "notes_on_the_results": {"notes": ["The magnetic order is undecided, since the lowest states are too close to rank with confidence. One of them has opposed spins and no net moment, and the values are for another. The spins lie 7.5 Å or more apart and hardly couple, so they would be paramagnetic at all but the lowest temperatures.", "The electrons with a U may settle in several states, and this is the lowest that a search found in this cell. A run that starts from free atoms' orbitals, with high parallel spins, ends instead in a metal. That lies 86 meV per atom above the lowest state that a search of the orbitals finds, with both on a starting guess that a learned potential had relaxed and DFT hadn't."]}}